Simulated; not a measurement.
{"material": "amorphous Si₆₆Sr₂₁Ge₁₃ oxide", "family": "silicate glasses and oxynitrides", "design": {"base": "Si", "second": "Sr", "second_percent": 21, "third": "Ge", "third_percent": 13, "fourth": null, "fourth_percent": 0, "nitrogen": 0}, "nominal_atomic_percent": {"Ge": 4.66, "O": 64.16, "Si": 23.66, "Sr": 7.53}, "method": "One cell of this glass, which learned potentials quenched from the melt and DFT then relaxed. One cell's values scatter about the glass's. Springs kept the hot anions from pairing. So fast a quench leaves more disorder than a real glass has, and the composition may really crystallise or unmix. VASP then calculated the cells in r²SCAN+rVV10 at one k-point, without spin. A cell counts as relaxed if no force is over 0.15 eV/Å. A learned potential proposes how the ions follow a strain or a field, and directions in which it slides are pinned. That can leave one cell's modulus a fifth too high. The moduli are Voigt's averages, an upper bound. Neighbours are counted within 1.32 times the cation's usual distance to its three nearest anions, and their means are over the cations. The mean bond length averages each kind of bond's median. The formation energy is from the elements' crystals and molecules, whose runs had their own cutoff and k-meshes, with no correction. The electrons' responses are plain r²SCAN's. The spectrum is of independent electrons on a finer mesh, with the empty bands raised by HSE06's shift. Tauc's line is fitted where α is 30,000 to 200,000 per cm, and no gap is given where it ends well below the cells' lowest transitions. The index is at 633 nm, from ε∞ in a finite field, with that spectrum's dispersion.", "check_against_measurements": {"summary": "Against measurements on dense films and bulk glasses of oxides and oxynitrides, this method's mean error, and its root-mean-square error in a change, were: density 1% low and 5% (45 cases); Young's modulus 18% low and 21% (29 cases); index 1% high and 3% (34 cases); dielectric constant κ 3% low and 37% (76 cases); Tauc gap 13% low and 23% (31 cases, and 1 with no value). Over amorphous materials of all sorts, they were 1% high and 2% for 50 bond lengths, and 1% high and 13% for 53 coordination numbers. No formation energy or thermal conductivity was compared.", "properties": {"density": {"bar": "met", "least_change_taken_as_resolved": "12%"}, "Young's modulus": {"bar": "missed, with an error in a change of 21% (23% among films), against a bar of 11% and 64% for predicting no change", "least_change_taken_as_resolved": "26%"}, "refractive index": {"bar": "missed, with an error in a change of 4.1% among films, against a bar of 3.5% and 19% for predicting no change", "least_change_taken_as_resolved": "7%"}, "dielectric constant κ": {"bar": "missed, with an error in a change of 37% (45% among films), against a bar of 15% and 90% for predicting no change", "least_change_taken_as_resolved": "57%"}, "Tauc gap": {"bar": "missed, with an error in a change of 23%, against a bar of 9% and 39% for predicting no change", "least_change_taken_as_resolved": "26%"}, "mean bond length": {"bar": "missed, with an error in a change of 2.7% among films, against a bar of 2% and 22% for predicting no change", "least_change_taken_as_resolved": "4%"}, "mean coordination number": {"bar": "missed, with an error in a change of 13% (15% among films), against a bar of 10% and 69% for predicting no change", "least_change_taken_as_resolved": "17%"}}}, "atoms_in_the_cell": {"Ge": 4, "O": 64, "Si": 24, "Sr": 8}, "density_g_per_cm3": 3.067, "youngs_modulus_gpa": 66.043, "mean_coordination": 4.611, "mean_bond_length_angstrom": 1.952, "formation_energy_ev_per_atom": -2.923, "static_dielectric_constant": 6.049, "refractive_index": 1.572, "tauc_gap_ev": 6.334, "bulk_modulus_gpa": 48.202, "shear_modulus_gpa": 25.967, "electronic_dielectric_constant": 2.438, "hse06_gap_between_levels_at_gamma_ev": 5.139, "failures": [], "structure_from_the_learned_potential": {"cubic_cell_side_angstrom": 11.372, "positions_angstrom": {"Ge": [[2.174, 1.701, 10.582], [11.189, 1.541, 2.875], [7.537, 3.041, 3.283], [1.257, 5.594, 9.63]], "O": [[3.673, 8.173, 1.88], [8.956, 3.347, 9.061], [1.397, 1.071, 2.311], [2.401, 3.598, 2.306], [2.828, 5.666, 8.787], [2.941, 2.675, 9.362], [7.816, 10.216, 2.932], [4.051, 9.867, 11.241], [10.744, 9.44, 9.718], [1.904, 3.92, 4.711], [5.005, 10.413, 7.069], [2.462, 10.079, 6.213], [9.39, 7.898, 7.297], [11.264, 1.83, 4.578], [9.723, 6.8, 2.52], [4.239, 2.921, 7.015], [7.648, 11.291, 0.53], [0.63, 8.334, 5.451], [6.062, 9.17, 1.218], [6.304, 2.068, 4.042], [10.129, 4.289, 11.14], [2.635, 6.04, 3.166], [11.109, 7.644, 0.459], [1.561, 2.83, 7.098], [9.838, 0.496, 2.691], [7.125, 2.133, 7.855], [6.404, 4.291, 9.367], [1.748, 5.157, 11.209], [9.544, 1.639, 0.019], [0.036, 4.518, 8.889], [4.479, 4.295, 3.8], [9.282, 1.829, 6.401], [9.66, 10.007, 4.765], [5.137, 11.114, 4.595], [8.798, 11.296, 8.137], [8.54, 8.165, 0.462], [4.931, 7.285, 11.047], [7.709, 2.504, 1.653], [1.999, 0.021, 10.342], [3.247, 1.933, 0.583], [5.208, 6.711, 3.417], [7.166, 0.279, 6.068], [10.861, 3.957, 5.893], [7.321, 7.739, 9.008], [4.339, 5.776, 6.622], [6.999, 4.696, 3.577], [9.098, 5.933, 9.224], [3.246, 9.73, 8.754], [10.884, 2.99, 1.865], [7.118, 2.031, 10.504], [9.031, 3.136, 4.141], [1.757, 8.837, 10.793], [10.189, 9.39, 2.182], [2.762, 7.709, 7.016], [6.625, 9.018, 5.615], [3.237, 8.226, 4.506], [0.594, 2.338, 10.874], [1.519, 5.491, 6.617], [2.918, 0.712, 7.707], [7.52, 6.141, 6.891], [0.469, 7.109, 9.355], [5.74, 0.28, 2.122], [3.811, 1.572, 3.205], [5.576, 4.97, 1.355]], "Si": [[8.364, 6.927, 8.039], [2.762, 9.965, 10.282], [7.974, 1.518, 0.386], [10.061, 2.668, 5.308], [2.72, 2.001, 2.115], [4.661, 8.539, 0.61], [8.117, 0.967, 7.184], [5.572, 5.194, 2.911], [9.44, 10.355, 3.247], [3.423, 10.609, 7.397], [9.784, 7.991, 1.439], [2.147, 8.535, 5.711], [2.998, 2.325, 7.711], [7.345, 3.02, 9.218], [6.804, 10.498, 1.718], [3.703, 7.352, 3.259], [2.895, 4.471, 3.596], [2.906, 6.101, 7.196], [0.254, 8.335, 10.409], [5.255, 0.912, 3.519], [1.101, 4.026, 6.13], [6.077, 10.491, 5.787], [10.634, 2.796, 0.249], [9.909, 4.57, 9.486]], "Sr": [[5.483, 7.814, 7.402], [8.682, 7.658, 4.953], [10.742, 9.805, 7.007], [7.196, 6.355, 11.084], [4.211, 4.74, 10.715], [0.371, 5.611, 1.785], [6.049, 4.168, 6.409], [8.428, 9.753, 9.933]]}}, "structure_relaxed_by_dft": {"cubic_cell_side_angstrom": 11.335, "positions_angstrom": {"Ge": [[2.243, 1.69, 10.475], [11.256, 1.334, 2.792], [7.513, 3.081, 3.204], [1.216, 5.595, 9.613]], "O": [[3.596, 8.209, 1.896], [8.861, 3.413, 8.98], [1.544, 0.979, 2.274], [2.412, 3.562, 2.211], [2.774, 5.687, 8.758], [2.982, 2.675, 9.245], [7.836, 10.331, 2.923], [4.167, 9.848, 11.189], [10.892, 9.582, 9.778], [1.823, 3.808, 4.599], [4.865, 10.207, 6.855], [2.204, 10.022, 6.258], [9.352, 8.133, 7.654], [11.145, 1.702, 4.487], [9.369, 6.383, 1.821], [4.165, 3.003, 6.837], [7.592, 11.24, 0.43], [0.375, 8.262, 5.522], [6.074, 9.053, 1.327], [6.39, 1.994, 3.984], [10.144, 4.161, 11.085], [2.533, 5.995, 3.113], [11.157, 7.87, 0.646], [1.514, 2.724, 7.027], [10.17, 0.041, 2.464], [7.036, 2.155, 7.796], [6.292, 4.322, 9.235], [1.728, 5.074, 11.163], [9.481, 1.546, 11.224], [11.324, 4.567, 8.805], [4.405, 4.288, 3.82], [9.04, 1.946, 6.179], [9.577, 10.25, 4.953], [5.184, 10.994, 4.461], [8.882, 0.106, 8.066], [8.584, 8.564, 0.504], [4.909, 7.227, 11.094], [7.72, 2.488, 1.586], [2.096, 11.333, 10.266], [3.321, 1.933, 0.508], [5.066, 6.717, 3.449], [7.04, 0.221, 6.135], [10.818, 3.901, 5.795], [7.245, 7.756, 9.18], [4.361, 5.858, 6.649], [6.921, 4.694, 3.658], [9.071, 5.982, 9.397], [3.299, 9.657, 8.702], [10.894, 2.762, 1.776], [7.032, 2.08, 10.431], [9.091, 3.209, 3.904], [1.901, 8.767, 10.787], [9.903, 8.752, 2.845], [2.604, 7.669, 6.979], [6.693, 8.923, 5.606], [2.956, 8.201, 4.457], [0.612, 2.22, 10.71], [1.568, 5.387, 6.521], [3.015, 0.697, 7.615], [7.645, 6.233, 7.005], [0.388, 7.113, 9.502], [5.736, 0.253, 2.013], [3.903, 1.61, 3.151], [5.579, 4.958, 1.414]], "Si": [[8.357, 7.009, 8.242], [2.865, 9.915, 10.243], [7.911, 1.506, 0.305], [9.991, 2.663, 5.14], [2.805, 1.977, 2.047], [4.656, 8.505, 0.667], [8.043, 1.027, 7.099], [5.5, 5.204, 2.97], [9.415, 10.225, 3.386], [3.344, 10.51, 7.314], [9.688, 7.913, 1.441], [1.918, 8.468, 5.713], [3.008, 2.316, 7.6], [7.254, 3.062, 9.144], [6.838, 10.435, 1.666], [3.553, 7.337, 3.246], [2.831, 4.425, 3.531], [2.884, 6.081, 7.165], [0.337, 8.41, 10.496], [5.315, 0.878, 3.433], [1.092, 3.932, 6.052], [6.052, 10.369, 5.697], [10.625, 2.64, 0.161], [9.851, 4.571, 9.482]], "Sr": [[5.508, 7.812, 7.491], [8.944, 7.778, 5.268], [10.798, 10.024, 7.155], [7.281, 6.52, 0.031], [4.239, 4.779, 10.692], [0.25, 5.427, 1.667], [6.064, 4.241, 6.432], [8.531, 9.815, 9.8]]}}, "run_times": ["melt and quench on the learned potential PET-MAD-S 1.6 (with VASP's single points, to correct its pressure), 6 runs (98 to 103 atoms): 8,218 to 15,006 s each on 4 vCPUs (AMD EPYC).", "r²SCAN+rVV10 relaxation in VASP, 6 runs (98 to 103 atoms): 919 to 4,804 s each on 16 vCPUs (AMD EPYC, Intel Xeon).", "r²SCAN response to a field in VASP, 4 runs (98 to 100 atoms): 1,554 to 2,592 s each on 16 vCPUs (AMD EPYC).", "r²SCAN+rVV10 force constants in VASP, 4 runs (98 to 100 atoms): 955 to 1,401 s each on 16 vCPUs (AMD EPYC, Intel Xeon).", "r²SCAN+rVV10 elastic constants in VASP, 5 runs (98 to 103 atoms): 1,344 to 2,752 s each on 16 vCPUs (AMD EPYC, Intel Xeon).", "HSE06 levels in VASP, 4 runs (98 to 100 atoms): 203 to 286 s each on 16 vCPUs (AMD EPYC, Intel Xeon).", "r²SCAN optical spectrum in VASP, 4 runs (98 to 100 atoms): 534 to 1,045 s each on 16 vCPUs (AMD EPYC, Intel Xeon).", "r²SCAN+rVV10 elastic constants in VASP, with no result: 1,736 s on 16 vCPUs (AMD EPYC)."]}